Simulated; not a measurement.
{"title": "Co dissolved in OsAl", "series": ["Co in intermetallic compounds, on a host atom's site", "Guests in OsAl, on the Al site", "Guests in OsAl, on the Os site"], "method": "Plane-wave PAW DFT in our DFT code, in a neutral periodic cell of the ideal crystal, of fixed size, at 0 K, with no zero-point energy or spin–orbit coupling. The learned potential PET-MAD-S 1.6 proposed starting structures, and gives none of the values. r²SCAN relaxed them with quicker settings: a 2×2×2 k-mesh, a smearing of 0.2 eV, coarser grids, larger cores for a host's late metals, and plane waves that fade out around 390 eV. r²SCAN's energies are single points at those structures, on a 5×5×5 mesh (interpolated from a coarser one) with that cutoff at 570 eV and a search for lower electronic and magnetic states, and are extrapolated from a smearing of 0.1 eV to none. PBEsol, RPBE and optB86b-vdW gave single points on the coarse mesh, with spin only where r²SCAN has moments and with those structures stretched to each one's own lattice, and take r²SCAN's correction for the mesh.", "definitions": "A solution energy is that of putting one guest atom in the crystal, and is positive where that costs energy. The guest comes from hexagonal close-packed Co, whose atoms' moments, in μB, are 1.8 in r²SCAN, 1.6 in PBEsol, 1.6 in RPBE and 1.6 in optB86b-vdW. A removed host atom goes to a reservoir at either of two limits. Each is where the host meets that pure element (hexagonal close-packed Os; face-centred cubic Al) or, if that comes first, where the other element's vacancies cost nothing. Each method has its own limits, which are named as in r²SCAN. These are outer bounds, which ignore antisites, the host's other compounds and any that the guest would form. A relaxation volume is by how much the defect would swell a free crystal, from the cell's pressure. The strain energy is roughly what that swelling would take off the solution energy, and hasn't been taken off. A route's highest saddle includes the making of any vacancy, and so is its activation energy in equilibrium, along its easiest direction. Routes and sites that aren't listed aren't compared, and may be lower.", "known_errors": "These solution energies haven't been checked against measurements. In compounds, activation energies were on average 51% off the measured ones, and 9 of 10 were too high. That misses our mark for the values. In tests, a final mesh 1.6 times as dense moved 9 solution energies by 0.03 eV on average (0.9% of their size, and 0.06 eV at most). Cells of twice the size moved 15 solution energies by 0.05 eV on average (1.4% of their size, and 0.19 eV at most). VASP in our DFT code's place moved 9 solution energies by 0.01 eV on average (0.3% of their size, and 0.03 eV at most).", "doubts": ["Some of these results are doubtful; see the notes after them."], "host": {"name": "OsAl", "structure": "CsCl type", "space_group": "Pm-3m (221)", "r²SCAN lattice constants, Å": [2.998, 2.998, 2.998], "r²SCAN bulk modulus, GPa": 253, "supercell": "108 sites, at least 12.72 Å from their images", "formation energy, eV per atom": {"r²SCAN": -0.44, "PBEsol": -0.35, "RPBE": -0.36, "optB86b-vdW": -0.37}, "r²SCAN mean Bader charges, e": {"Os": -2.29, "Al": 2.29}, "r²SCAN chemical potentials, in eV from the pure elements'": {"Os-rich": {"Os": 0.0, "Al": -0.89}, "Al-rich": {"Os": -0.89, "Al": 0.0}}}, "sites": {"on the Os site": {"solution energy, eV": {"against pure Os": {"r²SCAN": 0.0, "PBEsol": -0.31, "RPBE": -0.24, "optB86b-vdW": -0.27}, "Os-rich": {"r²SCAN": 0.0, "PBEsol": -0.31, "RPBE": -0.24, "optB86b-vdW": -0.27}, "Al-rich": {"r²SCAN": -0.89, "PBEsol": -1.02, "RPBE": -0.96, "optB86b-vdW": -1.01}}, "agreement": "r²SCAN, PBEsol, RPBE and optB86b-vdW put its value against pure Os from -0.31 to 0.00 eV.", "in r²SCAN": {"guest's nearest atoms' distances, Å": {"Al": [2.56, 2.56, 2.56, 2.56, 2.56, 2.56, 2.56, 2.56], "Os": [2.99, 2.99, 2.99, 2.99, 2.99, 3.0]}, "guest's Bader charge, e": -1.04, "guest's Bader volume, Å³": 15.6, "guest's moment, μB": 0.0, "relaxation volume, Å³": -3.3, "those distances in the perfect crystal, Å": {"Al": [2.6, 2.6, 2.6, 2.6, 2.6, 2.6, 2.6, 2.6], "Os": [3.0, 3.0, 3.0, 3.0, 3.0, 3.0]}, "guest's distance from the site, Å": 0.0, "largest move of a host atom, Å": 0.04, "strain energy of the fixed cell, eV": 0.01, "atoms around the guest (x y z from it, Å)": "Al -1.48 -1.48 1.48; Al -1.48 1.48 -1.48; Al -1.48 -1.48 -1.48; Al -1.48 1.48 1.48; Al 1.48 -1.48 1.48; Al 1.48 -1.48 -1.48; Al 1.48 1.48 1.48; Al 1.48 1.48 -1.48; Os 0.00 0.00 -2.99; Os 0.00 0.00 2.99; Os -2.99 0.00 0.00; Os 0.00 -2.99 0.00; Os 0.00 2.99 0.00; Os 3.00 0.00 0.00"}}, "on the Al site": {"solution energy, eV": {"against pure Al": {"r²SCAN": 1.59, "PBEsol": 1.58, "RPBE": 1.58, "optB86b-vdW": 1.58}, "Os-rich": {"r²SCAN": 0.71, "PBEsol": 0.88, "RPBE": 0.85, "optB86b-vdW": 0.84}, "Al-rich": {"r²SCAN": 1.59, "PBEsol": 1.58, "RPBE": 1.58, "optB86b-vdW": 1.58}}, "agreement": "r²SCAN, PBEsol, RPBE and optB86b-vdW put its value against pure Al from 1.58 to 1.59 eV, a spread of 1% of r²SCAN's value.", "in r²SCAN": {"guest's nearest atoms' distances, Å": {"Os": [2.56, 2.56, 2.56, 2.56, 2.56, 2.56, 2.56, 2.56], "Al": [3.01, 3.01, 3.02, 3.02, 3.02, 3.02]}, "guest's Bader charge, e": 0.44, "guest's Bader volume, Å³": 9.6, "guest's moment, μB": 2.05, "relaxation volume, Å³": -1.3, "guest's moment in the other methods, μB": {"PBEsol": 0.75, "RPBE": 0.93, "optB86b-vdW": 0.66}, "those distances in the perfect crystal, Å": {"Os": [2.6, 2.6, 2.6, 2.6, 2.6, 2.6, 2.6, 2.6], "Al": [3.0, 3.0, 3.0, 3.0, 3.0, 3.0]}, "guest's distance from the site, Å": 0.0, "largest move of a host atom, Å": 0.03, "strain energy of the fixed cell, eV": 0.0, "atoms around the guest (x y z from it, Å)": "Os 1.48 1.48 -1.48; Os 1.48 1.48 1.48; Os 1.48 -1.48 1.48; Os -1.48 1.48 1.48; Os 1.48 -1.48 -1.48; Os -1.48 1.48 -1.48; Os -1.48 -1.48 1.48; Os -1.48 -1.48 -1.48; Al 0.00 0.00 3.01; Al 0.00 0.00 -3.01; Al 3.02 0.00 0.00; Al 0.00 3.02 0.00; Al 0.00 -3.02 0.00; Al -3.02 0.00 0.00"}}}, "compared": {"Os-rich": {"lowest of these sites": {"r²SCAN": "Os site", "PBEsol": "Os site", "RPBE": "Os site", "optB86b-vdW": "Os site"}, "each route's highest saddle over the guest on its lowest site, eV": {"by Os vacancies": {"r²SCAN": 4.18, "PBEsol": 4.27, "RPBE": 3.93, "optB86b-vdW": 4.15}, "by Al vacancies": {"PBEsol": 7.23, "RPBE": 6.6, "optB86b-vdW": 6.83}}, "lowest of these routes": {"r²SCAN": "by Os vacancies", "PBEsol": "by Os vacancies", "RPBE": "by Os vacancies", "optB86b-vdW": "by Os vacancies"}}, "Al-rich": {"lowest of these sites": {"r²SCAN": "Os site", "PBEsol": "Os site", "RPBE": "Os site", "optB86b-vdW": "Os site"}, "each route's highest saddle over the guest on its lowest site, eV": {"by Os vacancies": {"r²SCAN": 3.29, "PBEsol": 3.56, "RPBE": 3.21, "optB86b-vdW": 3.41}, "by Al vacancies": {"r²SCAN": 9.47, "PBEsol": 9.35, "RPBE": 8.77, "optB86b-vdW": 9.04}}, "lowest of these routes": {"r²SCAN": "by Os vacancies", "PBEsol": "by Os vacancies", "RPBE": "by Os vacancies", "optB86b-vdW": "by Os vacancies"}}}, "notes_on_the_results": {"doubts": ["The route by Os vacancies has doubts, which its own record lists.", "The route by Al vacancies has doubts, which its own record lists."]}, "run_times": ["r²SCAN relaxation of the perfect supercell, in our DFT code (108 atoms): 31 s on 16 vCPUs (AMD EPYC).", "r²SCAN single points at the full cutoff, on the fine mesh with a search for lower electronic states, and on the coarse mesh, in our DFT code, 3 runs (108 atoms): 37 to 65 s each on one H100.", "single points in PBEsol, RPBE, optB86b-vdW, in our DFT code, 3 runs (108 atoms): 12 to 30 s each on one H100.", "relaxations of a reference crystal or molecule in each functional, in our DFT code, 8 runs (1 to 2 atoms): 6 to 39 s each on 8 vCPUs (AMD EPYC).", "a search for single sites' forms with the learned potential PET-MAD-S 1.6, which only proposes structures, 2 runs (108 atoms): 49 to 74 s each on 4 vCPUs (AMD EPYC).", "r²SCAN relaxations of one site, in our DFT code, 2 runs (108 atoms): 155 to 256 s each on 8 vCPUs (AMD EPYC 9755)."]}